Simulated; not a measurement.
{"formula": "CuFe2S3", "space_group": "Pnma", "property": "magnetic ground state among collinear orders", "method": {"name": "r²SCAN", "program": "dft", "known_error": "On insulators without a U in our tests, it told rightly whether a magnet has a net moment or is an antiferromagnet in 124 of 135, missed measured ordered moments by 0.4 μB on average, and gave an order to 9 of 22 that really have none. Its competing phases and elements may have used one too. Put on one zero, their energies agreed within 0.13 meV per atom in nine of ten, but about one magnetic run in fifty ended in another state."}, "notes": ["The moments are spins alone, and a site's is that within a sphere whose radius is about 0.4 of its atom's shortest bond.", "A label such as S2 counts that element's sites, in the structure's order.", "r²SCAN's large moments can open a gap in a chalcogenide or pnictide of Fe, Co or Ni that is really a metal, as FeSe is, though a real gap may also be over twice as wide."], "caution": "Some of these results are doubtful; see the notes after them.", "structure": {"cell": {"a": 6.224, "b": 11.027, "c": 6.426}, "sites": [["Cu", "4c", 0.1194, 0.25, 0.0812], ["Fe", "8d", 0.1326, 0.0858, 0.5829], ["S", "4c", 0.2548, 0.25, 0.4103], ["S", "8d", 0.2357, 0.5857, 0.4104]], "relaxed_in": "r²SCAN", "starting_structure": "a measured one from the Crystallography Open Database"}, "values": {"magnetic_order": "antiferromagnetic", "kind_of_order_is_decided_in_this_method": true, "net_moment_μB_per_formula_unit": 0.0, "site_moments_μB": {"Fe": [3.24, -3.24], "S2": [0.05, -0.05]}, "list_of_orders": [{"order": "the ground state's order (spins opposed in none of the Fe–Fe pairs at 2.77 Å, all at 3.68 Å and all at 3.79 Å)", "energy_meV_per_magnetic_atom": -345}, {"order": "spins opposed in none of the Fe–Fe pairs at 2.77 Å, none at 3.68 Å and all at 3.79 Å", "energy_meV_per_magnetic_atom": -265}, {"order": "spins opposed in 1/4 of the Fe–Fe pairs at 2.77 Å, 3/4 at 3.68 Å and 3/4 at 3.79 Å", "energy_meV_per_magnetic_atom": -255}, {"order": "spins opposed in half of the Fe–Fe pairs at 2.77 Å, half at 3.68 Å and half at 3.79 Å", "energy_meV_per_magnetic_atom": -225}, {"order": "spins opposed in all of the Fe–Fe pairs at 2.77 Å, all at 3.68 Å and none at 3.79 Å", "energy_meV_per_magnetic_atom": -164}, {"order": "parallel spins", "energy_meV_per_magnetic_atom": 0}]}, "measured": ["The measured magnetic order of its Fe atoms is antiferromagnetic, with canted moments, by magnetic measurements (quoted by Pankrushina et al., arXiv:2205.09568, 2022).", "The measured ordered moment of its Fe atoms is about 3.2 μB (quoted by Pankrushina et al., arXiv:2205.09568, 2022).", "A real order can be non-collinear, or repeat over a longer distance than any of the few arrangements that are calculated.", "An ordered moment that is measured by neutrons includes the orbital part, and in an antiferromagnet is lowered by zero-point fluctuations of the spins, while a calculated one is the spin within a sphere."], "ground_state": {"method": "r²SCAN", "program": "dft", "energy_above_hull_meV_per_atom": 0}, "notes_on_the_results": {"notes": ["By their coarse meshes of k-points, the list's energies can be several meV off.", "Spins are parallel out to 2.73 Å, and opposed in all of the Fe–Fe pairs at 3.62 Å and in all at 3.78 Å.", "This is the lowest state found from 36 collinear starts. The list's distances and energies, per Fe, are from rougher runs with fewer k-points, on the structure relaxed from parallel spins. With the two compared states relaxed and with the full k-points, this state lies 380 meV per Fe below parallel spins. The list leaves out further states, from −225 up. In the list, the states at −164 and 0 are metals."]}}